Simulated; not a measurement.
{"formula": "BaSn5", "space_group": "P6/mmm", "property": "sound speeds, the Debye temperature, and rough estimates of the thermal conductivity", "method": {"name": "Christoffel's equation for sound, starting from the crystal as relaxed in r²SCAN+rVV10", "program": "dft", "run_in": "r²SCAN+rVV10", "by_quantity": ["Debye temperature, longitudinal speed of sound, transverse speed of sound: r²SCAN+rVV10, from the elastic constants"], "in_general": "The elastic constants, from strained cells in the ground state's own method, give the speeds and the Debye temperature. Cahill's model gives the conductivity of a glass, and Slack's formula a rough one for the crystal, with no scattering calculated and the anharmonicity guessed from Poisson's ratio. In our test on 51 measured crystals, with r²SCAN's elastic constants, Slack's was typically off by a factor of 2.6, either way. The ground state's own program gives the stresses. Our own scripts fit the elastic constants to them, and apply the published formulas."}, "values": {"longitudinal_sound_speed_of_a_polycrystal_in_km/s": 3.07, "shear_sound_speed_of_a_polycrystal_in_km/s": 1.57, "Debye_mean_of_the_sound_speeds_in_km/s": 1.72, "highest_sound_speed_in_any_direction_in_km/s": 3.24, "lowest_sound_speed_in_any_direction_in_km/s": 1.16, "acoustic_impedance_of_a_polycrystal_in_MRayl": 20.9, "Debye_temperature_from_the_elastic_constants_in_K": 165, "least_lattice_thermal_conductivity_at_300_K_by_Cahill's_model_in_W/(m_K)": 0.35, "lattice_thermal_conductivity_at_300_K_by_Slack's_formula_in_W/(m_K)": null}, "structure": {"cell": {"a": 5.365, "c": 7.151}, "sites": [["Ba", "1a", 0, 0, 0], ["Sn", "1b", 0, 0, 0.5], ["Sn", "4h", "1/3", "2/3", 0.2945]], "relaxed_in": "r²SCAN+rVV10", "starting_structure": "a calculated one from the Materials Project"}, "notes_on_the_results": {"notes": ["Sound, from the elastic constants by the DFT code's r²SCAN+rVV10: in a polycrystal 3.07 km/s lengthwise and 1.57 in shear, from a bulk modulus of 41.8 GPa, a shear modulus of 16.8 GPa and a density of 6.81 g/cm³. Its acoustic impedance is 20.9 MRayl.", "The three waves' speeds in km/s are 3.24, 1.82 and 1.16 along a; 3.13, 1.82 and 1.82 along c. Over all directions they range from 1.16 to 3.24.", "Debye temperature: 165 K, from a mean speed of 1.72 km/s, which is over the single crystal's directions and weights the slowest waves most.", "Cahill's model gives 0.35 W/(m K) at 300 K for the conductivity that its lattice would have as a glass, which is roughly the least that it could have.", "In r²SCAN+rVV10 it is a metal, whose electrons carry and scatter heat, so Slack's estimate is left out."]}, "run_times": {"this_calculation": ["r²SCAN+rVV10 relaxation in a fixed cell for the elastic constants, 4 runs (6 atoms, 1,690 k-points): from 15 s (3 steps) to 3.4 min (5 steps) on 16 vCPUs, summing to 6.9 min."]}}